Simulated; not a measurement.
{"formula": "CuP2O6", "space_group": "C2/c", "property": "band gap", "method": {"name": "HSE06, without phonons or spin–orbit coupling", "program": "dft", "known_error": "In our tests on nine magnetic oxides of copper, HSE06's gap was always wider than the measured one, by 1.4 eV on average."}, "notes": ["Excitations within a partly filled d shell can absorb light far below this gap.", "Coordinates of k are in the reciprocal axes of the conventional cell.", "The remaining notes are on the crystal's structure and ground state.", "A crystal with this formula and space group has been made, but this one began from another, predicted structure, and needn't have the same arrangement of atoms.", "r²SCAN can choose the wrong magnetic order, or give one to a crystal that really has none."], "caution": "The crystal's structure or ground state is in some doubt; see the notes after the results.", "values": {"band_gap_eV": 4.74, "gap_type": "indirect, but nearly direct", "valence_top_at": "zone-boundary point k = (0, 0, 0.5)", "conduction_bottom_at": "zone-boundary point k = (0, 1, 0)", "least_direct_gap_eV": 4.77, "least_direct_gap_at": "zone-boundary point k = (0, 0, 0.5)", "sizes_of_the_largest_moments_within_atomic_spheres_μB": {"Cu": 0.8}}, "structure": {"cell": {"a": 10.481, "b": 11.405, "c": 4.65, "beta": 111.29}, "sites": [["Cu", "4e", 0, 0.2095, 0.25], ["P", "8f", 0.2125, 0.4227, 0.5055], ["O", "8f", 0.1232, 0.3217, 0.5106], ["O", "8f", 0.1364, 0.0899, 0.3457], ["O", "8f", 0.1679, 0.4655, 0.1567]], "relaxed_in": "r²SCAN", "starting_structure": "a calculated one from the Alexandria database"}, "ground_state": {"method": "r²SCAN", "program": "dft", "energy_above_hull_meV_per_atom": 31, "band_gap_eV": 2.18, "magnetic_order": "antiferromagnetic", "kind_of_order_is_decided_in_this_method": false}, "notes_on_the_results": {"notes": ["The remaining notes are on the crystal's structure and ground state.", "The crystal lies 31 meV per atom above another structure of this formula, a measured one (COD 1007060) in space group C2/c too but with its atoms arranged differently.", "The magnetic order is undecided, since the lowest states are too close to rank with confidence.", "The gap depends on the order: in r²SCAN and on the same k-points, another state, with a net moment of 1.0 μB per formula unit, has a gap that is 0.08 eV narrower."]}, "run_times": {"this_property": ["HSE06 single point with band energies (18 atoms, 36 k-points, bands at 7 k-points, spin-polarised): 58 s on 16 vCPUs (AMD EPYC)."]}}